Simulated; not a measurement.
{"formula": "MgHfWO6", "space_group": "P4_2nm", "property": "Raman spectrum", "method": {"name": "harmonic modes at Γ, from force constants, Born charges and Raman tensors by perturbation theory in r²SCAN, with Placzek's formula for a powder's areas at 532 nm and 300 K, off resonance", "program": "The DFT code, with our own scripts for the modes, their symmetries and their areas", "known_error": "In our tests on 40 insulators, half of 110 measured Raman lines were met within 1.4%, and nine in ten within 7%; the line of largest area was the one that is measured strongest in 8 of 10 crystals (whose spectra we took from memory), and no efficiency was set against a measured one."}, "notes": ["Strongest means of largest area. Widths aren't calculated, and a narrow line may stand taller.", "Only a few kinds of bond are examined in naming a mode's motion, so it may also stretch others.", "Polar modes are given at their transverse frequencies, with only the Raman area that is scattered within about 15 cm⁻¹ of those. Their longitudinal and oblique waves scatter at other frequencies, and are left out of the lines, the total and the shares.", "Stability away from Γ wasn't calculated.", "The values leave out spin–orbit coupling.", "The remaining notes are on the crystal's structure and ground state.", "The gap in r²SCAN is typically 20 to 30% too narrow, by our tests."], "caution": "Some of these results are doubtful; see the notes after them.", "values": {"lines_allowed_by_symmetry": 34, "strongest_line_cm-1": 867, "strongest_line_percent_of_area": 31, "strongest_line_efficiency_1e-9_per_cm_per_sr": 250, "total_efficiency_1e-9_per_cm_per_sr": 800, "lines": [{"frequency_cm-1": 45, "symmetry": "E", "area_percent_of_strongest": null, "kinetic_energy_and_motion": "Hf 59%, W 39%"}, {"frequency_cm-1": 126, "symmetry": "B2", "area_percent_of_strongest": 1, "kinetic_energy_and_motion": "Hf 54%, W 34%"}, {"frequency_cm-1": 132, "symmetry": "B1", "area_percent_of_strongest": 2, "kinetic_energy_and_motion": "O 100%"}, {"frequency_cm-1": 138, "symmetry": "E", "area_percent_of_strongest": "<1", "kinetic_energy_and_motion": "W 34%, Hf 30%, O 24%"}, {"frequency_cm-1": 155, "symmetry": "E", "area_percent_of_strongest": 8, "kinetic_energy_and_motion": "Hf 45%, O 23%, W 19%"}, {"frequency_cm-1": 204, "symmetry": "B2", "area_percent_of_strongest": 3, "kinetic_energy_and_motion": "W 51%, Hf 34%, O 15%"}, {"frequency_cm-1": 219, "symmetry": "A1", "area_percent_of_strongest": 2, "kinetic_energy_and_motion": "Hf 61%, W 22%, O 17%"}, {"frequency_cm-1": 234, "symmetry": "E", "area_percent_of_strongest": 4, "kinetic_energy_and_motion": "O 48%, Mg 35%"}, {"frequency_cm-1": 252, "symmetry": "E", "area_percent_of_strongest": 11, "kinetic_energy_and_motion": "O 61%, W 35%"}, {"frequency_cm-1": 285, "symmetry": "E", "area_percent_of_strongest": 2, "kinetic_energy_and_motion": "Mg 54%, O 41%"}, {"frequency_cm-1": 299, "symmetry": "E", "area_percent_of_strongest": 4, "kinetic_energy_and_motion": "O 85%"}, {"frequency_cm-1": 316, "symmetry": "A1", "area_percent_of_strongest": 12, "kinetic_energy_and_motion": "O 65%, W 34%"}, {"frequency_cm-1": 320, "symmetry": "E", "area_percent_of_strongest": 11, "kinetic_energy_and_motion": "Mg 58%, O 21%"}, {"frequency_cm-1": 324, "symmetry": "B1", "area_percent_of_strongest": 7, "kinetic_energy_and_motion": "O 100%"}, {"frequency_cm-1": 361, "symmetry": "B2", "area_percent_of_strongest": "<1", "kinetic_energy_and_motion": "Mg 81%"}, {"frequency_cm-1": 366, "symmetry": "A1", "area_percent_of_strongest": "<1", "kinetic_energy_and_motion": "Mg 93%"}, {"frequency_cm-1": 398, "symmetry": "E", "area_percent_of_strongest": 14, "kinetic_energy_and_motion": "O 93%"}, {"frequency_cm-1": 414, "symmetry": "B1", "area_percent_of_strongest": 23, "kinetic_energy_and_motion": "O 100%"}, {"frequency_cm-1": 426, "symmetry": "B2", "area_percent_of_strongest": "<1", "kinetic_energy_and_motion": "O 92%"}, {"frequency_cm-1": 431, "symmetry": "E", "area_percent_of_strongest": 3, "kinetic_energy_and_motion": "O 95%"}, {"frequency_cm-1": 458, "symmetry": "E", "area_percent_of_strongest": 17, "kinetic_energy_and_motion": "O 97%"}, {"frequency_cm-1": 470, "symmetry": "A1", "area_percent_of_strongest": 12, "kinetic_energy_and_motion": "O 99%"}, {"frequency_cm-1": 529, "symmetry": "E", "area_percent_of_strongest": "<1", "kinetic_energy_and_motion": "O 93%; stretches W–O"}, {"frequency_cm-1": 530, "symmetry": "B2", "area_percent_of_strongest": "<1", "kinetic_energy_and_motion": "O 93%"}, {"frequency_cm-1": 551, "symmetry": "E", "area_percent_of_strongest": 9, "kinetic_energy_and_motion": "O 99%; stretches W–O"}, {"frequency_cm-1": 552, "symmetry": "A1", "area_percent_of_strongest": 20, "kinetic_energy_and_motion": "O 100%"}, {"frequency_cm-1": 611, "symmetry": "B2", "area_percent_of_strongest": 9, "kinetic_energy_and_motion": "O 97%"}, {"frequency_cm-1": 615, "symmetry": "E", "area_percent_of_strongest": 3, "kinetic_energy_and_motion": "O 98%; stretches W–O"}, {"frequency_cm-1": 645, "symmetry": "A1", "area_percent_of_strongest": 14, "kinetic_energy_and_motion": "O 99%; stretches W–O"}, {"frequency_cm-1": 666, "symmetry": "B2", "area_percent_of_strongest": 4, "kinetic_energy_and_motion": "O 95%; stretches W–O"}, {"frequency_cm-1": 683, "symmetry": "A1", "area_percent_of_strongest": 19, "kinetic_energy_and_motion": "O 99%; stretches W–O"}, {"frequency_cm-1": 767, "symmetry": "B2", "area_percent_of_strongest": 2, "kinetic_energy_and_motion": "O 90%; stretches W–O"}, {"frequency_cm-1": 867, "symmetry": "A1", "area_percent_of_strongest": 100, "kinetic_energy_and_motion": "O 100%; stretches W–O"}, {"frequency_cm-1": 883, "symmetry": "B2", "area_percent_of_strongest": 1, "kinetic_energy_and_motion": "O 99%; stretches W–O"}], "optical_modes_by_where_symmetry_allows_them": {"Raman": "3B1 + 9B2", "Raman and infrared": "8A1 + 14E", "neither Raman nor infrared": "3A2"}, "mean_electronic_permittivity": 4.74}, "structure": {"cell": {"a": 4.739, "c": 9.233}, "sites": [["Mg", "2a", 0, 0, 0], ["Hf", "2a", 0, 0, 0.3316], ["W", "2a", 0, 0, 0.6671], ["O", "4c", 0.1904, 0.1904, 0.5132], ["O", "4c", 0.1922, 0.1922, 0.8213], ["O", "4c", 0.2121, 0.2121, 0.17]], "relaxed_in": "r²SCAN", "starting_structure": "a calculated one from the Alexandria database"}, "ground_state": {"method": "r²SCAN", "program": "dft", "energy_above_hull_meV_per_atom": 66, "magnetic_order": "none"}, "notes_on_the_results": {"notes": ["Its lines under 50 cm⁻¹ aren't counted among the strongest, in the shares or in the efficiencies. They lie close to the laser's own line, and their areas go nearly as the inverse square of an unsure frequency. As calculated, and in percent of the strongest line above 50 cm⁻¹, the area is under 1 at 45 cm⁻¹.", "In the vibration at 867 cm⁻¹, with the largest move of an atom taken as 0.1 Å, the first-order changes of length include +0.07 to +0.09 Å for W–O (1.91 to 1.93 Å long), −0.09 to −0.02 Å for Hf–O (2.06 to 2.11 Å long, and changing most at 2.07) and −0.05 to +0.02 Å for Mg–O (2.08 to 2.12 Å long, and changing most at 2.12).", "For the three strongest lines above 50 cm⁻¹, the sites with at least 15% of the kinetic energy are: O2 (43%), O3 (34%) and O1 (23%) in the A1 line at 867 cm⁻¹; O3 (60%) and O2 (28%) in the B1 line at 414 cm⁻¹; O1 (49%), O2 (32%) and O3 (18%) in the A1 line at 552 cm⁻¹. An element's sites are numbered in the structure's order.", "With a least direct gap of only 2.96 eV in r²SCAN, the Raman strengths are rough, and in our test a gap of 1.2 eV gave ZnO the wrong strongest line. They grow fast as a gap narrows, so any error in the gap shows in them, and a laser of 2.33 eV that is near the real gap, or above it, gives other strengths, by resonance."]}, "run_times": {"this_property": ["r²SCAN DFPT Γ-point phonons, permittivity and Born charges with their ground state (18 atoms, 64 k-points, further k-points of its own for the field's response): 38 s on 16 vCPUs (AMD EPYC).", "r²SCAN DFPT Raman tensors and χ⁽²⁾ with their ground state (18 atoms, 75 k-points, further k-points of its own for the field's response): 58 s on 16 vCPUs (AMD EPYC).", "Together these used 26 vCPU-minutes."]}}